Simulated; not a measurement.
{"formula": "BaAg2S2", "space_group": "P-3m1", "property": "point defect", "of": {"defect": "Ba vacancy"}, "method": {"name": "r²SCAN supercell at one k-point, searched from several starting structures in PBEsol, corrected for its size, and set against HSE06's band edges", "program": "VASP 6.6.1, with our DFT code for the band edges and the permittivity, and pydefect 0.10.1 for the correction"}, "notes": ["Charges from +2 to −2 were calculated, in a supercell of 50 atoms whose images lie 10.5 Å apart. There, at one mean-value k-point, away from Γ, VASP relaxed eleven defect structures with PBEsol, and then, with r²SCAN, the best at each charge that the defect held. A relaxation stops, often at its first step in the second functional, once it is predicted to gain under 4 meV more in the first or 8 meV in the second, and that gain is counted. One that runs out of steps may have up to 50 meV left. The size correction (after Kumagai and Oba) uses a static permittivity of 13.4 to 15.9 by axis.", "Each charge's spin was chosen at a k-point that splits degenerate levels, and in PBEsol unless another came close there, so a higher one may be the true one.", "The remaining notes are on the crystal's structure and ground state.", "A real form can lie above another if it is made at high pressure or temperature. DFT can also misrank two forms, as r²SCAN puts rutile above anatase, and hcp Co above bcc.", "r²SCAN puts Cu's and Ag's filled d levels too high, so such a compound's gap is typically 0.6 to 1.1 eV too narrow, and can close."], "caution": "Some of these results are doubtful; see the notes after them.", "values": {"host_band_gap_eV": 1.97, "stable_charges": [-1, -2], "further_charges_may_be_stable": true, "transition_levels": [{"charges": "-1/-2", "above_valence_band_eV": null, "below_conduction_band_eV": null}], "formation_energy_with_fermi_level_at_valence_band_top_eV": {"-1": null, "-2": 2.77}, "formation_energy_with_fermi_level_in_mid_gap_eV": 0.8, "growth_for_these_energies": {"favours_the_defect": "most", "chemical_potentials_from_elements_at_0_K_eV": {"Ba": -4.63}, "in_equilibrium_with": ["the phases into which the crystal would decompose, in its place", "solid BaS from the Materials Project", "solid BaAg₈S₅ from the Materials Project", "solid Ba₂Ag₈S₇ from the Materials Project"]}, "opposite_growth": {"chemical_potentials_from_elements_at_0_K_eV": {"Ba": -4.41}, "in_equilibrium_with": ["the phases into which the crystal would decompose, in its place", "elemental Ag", "solid BaS from the Materials Project", "solid BaAg₈S₅ from the Materials Project"], "adds_to_formation_energy_eV": 0.22}}, "structure": {"cell": {"a": 4.385, "c": 7.241}, "sites": [["Ag", "2d", "1/3", "2/3", 0.3764], ["Ba", "1a", 0, 0, 0], ["S", "2d", "1/3", "2/3", 0.7441]], "relaxed_in": "r²SCAN", "starting_structure": "a measured one from the Crystallography Open Database"}, "ground_state": {"method": "r²SCAN", "program": "our DFT code", "energy_above_hull_meV_per_atom": 26, "magnetic_order": "none"}, "notes_on_the_results": {"notes": ["Aligned by the mean electrostatic potential, HSE06's valence-band top lies 0.47 eV below r²SCAN's, and its conduction-band bottom 0.19 eV above r²SCAN's, whose gap is 1.30 eV with the supercell's settings. Unless it is said below, a deep level stays put while those edges move, so its depth changes by that edge's shift.", "The level (−1/−2) isn't settled: at a charge of −1, the search for a trapped hole found only one that has at most a quarter of its orbital on any one atom, and whose depth this method can't give. Such a carrier can still be a small polaron that one atom shares with its neighbours. By r²SCAN or r²SCAN+rVV10, with the self-interaction taken out, most that we examined had over two thirds of their orbital on seven atoms. At a charge of 0 the hole has a wide orbital made of the band's own states, so that hole's energy is counted from the valence-band top, and moves with it from r²SCAN to HSE06.", "At a charge of −2, its 6 nearest S (at first 3.14 Å away) move about 0.05 Å outwards, and its 6 nearest Ag (at first 3.72 Å away) move about 0.1 Å inwards. At a charge of 0, with two unpaired electrons, its 6 nearest S (at first 3.14 Å away) move about 0.05 Å outwards, and its 6 nearest Ag (at first 3.72 Å away) move about 0.1 Å inwards.", "These energies put the crystal 7 meV per atom above its competing phases of other formulas, which is within the functional's error, so it is taken as level with them, which narrows the chemical potentials' range or fixes them.", "At a charge of +2 at least one starting structure didn't settle, or rearranged the whole cell, and is left out. At a charge of 0 or above, the vacancy's holes can bond the anions around it in many ways. So further starting structures brought those anions together, or moved one towards the empty site. The most promising new structures, if any, were also relaxed in r²SCAN, and count where it finds them clearly lower. A still lower one isn't ruled out.", "These further numbers aren't settled. A state at a charge of −1 isn't counted, since a carrier might trap itself more deeply. If it is counted, then by r²SCAN's own states, at 0, −1 and −2, (0/−1) lies 0.08 eV above the valence-band top, and (−1/−2) lies 0.26 eV above the valence-band top. A carrier in a wide orbital is counted from its band edge there, and moves with it from r²SCAN to HSE06. The energy of a hole in a wide orbital depends on the cell. At its one k-point, the perfect crystal's highest filled level lies 0.14 eV below the valence-band top. At a charge of −1 the search for a trapped hole found one that is bound by 0.49 eV, but only 18% of it lies on its leading atom. The distortion that traps the hole costs 0.57 eV, so that its light would peak at 0.90 eV.", "Whether a charge more positive than −1 is stable isn't known, since that turns on an energy that this method can't give.", "These numbers aren't settled, and are only for information. With the Fermi level at the valence-band top, the formation energy came out at 2.43 eV at a charge of 0 and 2.58 eV or less at −1. A bound isn't a run's energy, but that of the next charge with a weakly bound carrier added.", "With the Fermi level less than 0.58 eV below the conduction-band bottom its energy is below zero, so it would form until it had pushed the Fermi level back.", "The remaining notes are on the crystal's structure and ground state.", "The crystal lies 26 meV per atom above another structure of this formula, one from our own calculations in space group R-3."], "on_the_method": {"known_error": "This sort of defect wasn't checked systematically, but donors' levels deeper than 0.1 eV were 0.4 eV from measured ones on average, and anion vacancies' 0.6 eV; formation energies were 0.5 eV off for Schottky and Frenkel pairs, nearly all in halides, and a like calculation of neutral oxygen vacancies was 0.8 eV off."}}, "run_times": {"this_property": ["Our DFT code, r²SCAN single point (5 atoms, 108 k-points): 7 s on 4 vCPUs (Intel Xeon).", "Our DFT code, HSE06 single point (5 atoms, 144 k-points): 25 s on 16 vCPUs (Intel Xeon).", "Our DFT code, r²SCAN single point with band energies (5 atoms, 196 k-points, bands at 4 k-points): 9 s on 4 vCPUs (Intel Xeon).", "Our DFT code, r²SCAN DFPT Γ-point phonons, permittivity and Born charges with their ground state (5 atoms, 240 k-points, further k-points of its own for the field's response): 23 s on 16 vCPUs (AMD EPYC).", "pydefect, finite-size charge corrections, 13 runs: 2 to 4 s each on 4 vCPUs, summing to 38 s.", "Its runs, timed or not, include those on the perfect crystal, and any on an element, but not those behind its hull of competing phases."]}}